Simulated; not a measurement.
{"formula": "C12H8Cl2CoN4S2", "space_group": "P-1", "property": "band gap and magnetic moments under pressure", "method": {"name": "r²SCAN+rVV10, from cells of slightly less and more volume with the shape and atoms relaxed, at 0 K", "program": "dft", "known_error": "In our tests of r²SCAN on nine mostly stiff crystals without moments, the gap's dE/d ln V was on average 1.0 eV from the measured one and its dE/dP 7 meV per GPa, though a soft crystal's error per GPa can be many times that, and those tests say nothing of a magnet's slopes."}, "notes": ["Its molecules, chains or layers are only weakly bound to one another, so the modulus, and any slope per GPa, is rough.", "The remaining notes are on the crystal's structure and ground state.", "Without a U, the gap in r²SCAN+rVV10 of a compound with moments on an open d shell can be several times too narrow.", "r²SCAN+rVV10 can choose the wrong magnetic order, or give one to a crystal that really has none."], "caution": "The crystal's structure or ground state is in some doubt; see the notes after the results.", "values": {"gap_slope_with_pressure_meV_per_GPa": -84.1, "gap_slope_with_log_volume_eV": 1.15, "least_direct_gap_slope_with_log_volume_eV": 1.03, "log_moment_slope_with_log_volume": 0.05, "hydrostatic_bulk_modulus_GPa": 13.7}, "structure": {"cell": {"a": 7.983, "b": 9.184, "c": 10.438, "alpha": 72.77, "beta": 83.65, "gamma": 81.29}, "sites": [["Co", "1a", 0, 0, 0], ["Co", "1e", 0.5, 0.5, 0], ["C", "2i", 0.0121, 0.8648, 0.7622], ["C", "2i", 0.0355, 0.1608, 0.3521], ["C", "2i", 0.1121, 0.6454, 0.0971], ["C", "2i", 0.1932, 0.0921, 0.3969], ["C", "2i", 0.2364, 0.979, 0.217], ["C", "2i", 0.2412, 0.4274, 0.6978], ["C", "2i", 0.2853, 0.5419, 0.5838], ["C", "2i", 0.2979, 1.0019, 0.3275], ["C", "2i", 0.3075, 0.4188, 0.8175], ["C", "2i", 0.3932, 0.6429, 0.5931], ["C", "2i", 0.396, 0.8436, 0.9294], ["C", "2i", 0.4532, 0.6261, 0.7164], ["N", "2i", 0.0542, 0.7746, 0.0808], ["N", "2i", 0.0845, 0.0444, 0.1719], ["N", "2i", 0.4118, 0.516, 0.8279], ["N", "2i", 0.4554, 0.7144, 0.9624], ["H", "2i", 0.0469, 0.7667, 0.5963], ["H", "2i", 0.1329, 0.8111, 0.8028], ["H", "2i", 0.1561, 0.3471, 0.6958], ["H", "2i", 0.2751, 0.3319, 0.9088], ["H", "2i", 0.3124, 0.9064, 0.1619], ["H", "2i", 0.4244, 0.952, 0.3566], ["H", "2i", 0.4319, 0.7322, 0.5061], ["H", "2i", 0.4616, 0.2981, 0.273], ["S", "2i", 0.1914, 0.4672, 0.1208], ["S", "2i", 0.309, 0.0219, 0.8857], ["Cl", "2i", 0.2074, 0.5612, 0.4313], ["Cl", "2i", 0.2581, 0.1163, 0.541]], "relaxed_in": "r²SCAN+rVV10", "starting_structure": "a measured one from the Crystallography Open Database"}, "ground_state": {"method": "r²SCAN+rVV10", "program": "dft", "energy_above_hull_meV_per_atom": 341, "band_gap_eV": 0.97, "magnetic_order": "ferrimagnetic", "kind_of_order_is_decided_in_this_method": false}, "notes_on_the_results": {"notes": ["With 2% less and more volume (steps of 0.02 in ln V), and the shape and atoms relaxed, in the same magnetic order, the pressure changes by +0.30 and −0.25 GPa, which is a bulk modulus of 13.7 GPa. Each 1% of volume changes a by 0.38%, b by 0.22% and c by 0.33%, and the angles too.", "The r²SCAN+rVV10 gap changes by −24 meV when squeezed and by +22 meV when stretched, so dE/d ln V is 1.15 eV and dE/dP is −84.1 meV per GPa.", "The least direct gap changes by −21 meV when squeezed and by +20 meV when stretched, so its dE/d ln V is 1.03 eV and its dE/dP is −75.0 meV per GPa.", "The integral of the spin density's size, which is 0.07 μB per atom, changes by −0.10% when squeezed and by +0.09% when stretched, so d ln m/d ln V is 0.05. The net moment doesn't change.", "The remaining notes are on the crystal's structure and ground state.", "Its volume ends 6% smaller than in the measured structure from which it began. The calculation leaves out thermal and zero-point expansion.", "An atom of Co has a shortest bond of 1.88 Å, against 2.05 in the starting structure. So it may have ended in a lower spin state than the real crystal's, and then the structure, moments and gap aren't the real one's.", "The magnetic order is undecided, since the lowest states are too close to rank with confidence."]}, "run_times": {"this_property": ["r²SCAN+rVV10 relaxation in a fixed cell, 11 runs (58 atoms, 60 k-points, spin-polarised): from 1.9 min (1 step) to 5.8 min (8 steps) on 16 vCPUs (AMD EPYC), summing to 42 min.", "r²SCAN+rVV10 single point with band energies, 3 runs (58 atoms, 60 k-points, spin-polarised): from 90 s (bands at 38 k-points) to 2.1 min (bands at 66 k-points) on 16 vCPUs (AMD EPYC), summing to 5.5 min.", "Together these used 13 vCPU-hours."]}}